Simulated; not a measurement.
{"formula": "Sr3PtAu", "space_group": "Cmmm", "property": "orbital make-up of the electronic states", "method": {"name": "r²SCAN, with Löwdin's projections of the states", "program": "our DFT code", "known_error": "In our tests on 61 crystals, our DFT code and VASP agreed within 0.05 eV on a centre and 1 point on a share nine times in ten, but another choice of orbitals often changes a share by 10 to 60% of itself, and typically moves a centre by 0.1 eV, or by 0.3 for an early metal's d and 0.7 for a metal's p."}, "notes": ["Our DFT code projects the states on free atoms' orbitals, made orthogonal by Löwdin's method, and our own script averages over energy, so counts and shares are approximate.", "A shell's centre is the mean energy of the middle 80% of its filled states, over all its element's atoms, and its marks are the means around their 10% and 90% points. Its count includes its share of the bonds, so a formally empty shell has one too.", "Energies are from the Fermi level, and states are counted down to −12 eV. A shell may have gaps between its marks, so its centre is a mean and needn't be a level. Weight in a distant band can pull a mark far out, and the centre too.", "Densities of states are of both spins, and are converged to about 5%, except beside narrow peaks and in dips. Those at the Fermi level are averaged over about 0.1 eV, so beside a steep edge they take in its tail.", "The empty d shell of Sr is projected on for the shares, and not for the counts.", "The d shell of Sr is wide enough to take in part of the neighbours' states, so its weight at the Fermi level can be too high.", "These states are calculated without spin–orbit coupling, which would split Au 5d and Pt 5d."], "caution": "Some of these results are doubtful; see the notes after them.", "structure": {"cell": {"a": 10.55, "b": 14.982, "c": 4.307}, "sites": [["Sr", "4i", 0, 0.3467, 0], ["Sr", "8q", 0.1832, 0.1231, 0.5], ["Pt", "4e", 0.25, 0.25, 0], ["Au", "2a", 0, 0, 0], ["Au", "2c", 0.5, 0, 0.5]], "relaxed_in": "r²SCAN", "starting_structure": "a calculated one from the Alexandria database"}, "values": {"filled_shells": {"Pt 5d": {"electrons_per_atom": 9.6, "centre_eV": -2.81, "lower_mark_eV": -3.1, "upper_mark_eV": -2.6}, "Au 5d": {"electrons_per_atom": 9.9, "centre_eV": -4.32, "lower_mark_eV": -4.5, "upper_mark_eV": -4.1}}, "states_at_the_fermi_level_per_eV_per_atom": 0.38, "mean_states_per_eV_per_atom_in_ranges_from_the_fermi_level": {"−1.5 to 0 eV": 0.4, "−0.3 to 0 eV": 0.53, "0 to 0.3 eV": 0.4, "0 to 1.5 eV": 0.64}, "shares_at_the_fermi_level_percent": {"Sr 4d": 55, "Pt 5d": 2, "Au 5d": 1, "the rest": 41}, "states_at_the_fermi_level_per_eV_per_atom_of_its_element": {"Sr 4d": 0.35, "Pt 5d": 0.045, "Au 5d": 0.021}}, "ground_state": {"method": "r²SCAN", "program": "our DFT code", "energy_above_hull_meV_per_atom": 104, "magnetic_order": "none"}, "notes_on_the_results": {"notes": ["Within 1.5 eV of the Fermi level the density of states, per eV and atom and averaged over about 0.1 eV, is highest (1.03) at +1.40 eV. Unaveraged, it is under 0.002, as in a gap or a very light band, from about −2.31 to −1.46 eV.", "The rest of the states lies in shells that aren't named, such as most elements' outer s, or in no orbital, as between the atoms. At the Fermi level it is so large that the named shells are a poor description. Most metals' empty p shells aren't projected on, so their neighbours' counts and shares take in part of that weight.", "The remaining notes are on the crystal's structure and ground state.", "Another structure of this formula, one from Alexandria in space group P2_1/c, lies 87 meV per atom below the crystal."]}, "run_times": {"this_property": ["Our DFT code, r²SCAN single point with density of states, 2 runs (10 atoms, 128 k-points, 960-point k-mesh for the density of states): 42 to 43 s each on 16 vCPUs (Intel Xeon).", "Of these, the runs added for the analysis of the shells (methods run: r²SCAN) used 11 vCPU-minutes.", "Of these, the runs added for the analysis of the Fermi level (methods run: r²SCAN) used 11 vCPU-minutes.", "A calculation may also rest on runs that weren't added for it."]}}